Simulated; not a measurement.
{"subject": "Diffusion of Sn along the coincidence interface of Cu(111) with Mo(110)", "series": ["Solutes and the host's own atoms diffusing along the coincidence interface of Cu(111) with Mo(110), in which the moving element changes", "Diffusion of Sn along interfaces of Cu (fcc), in which the liner or cap changes"], "method": "Plane-wave PAW r²SCAN, at a cutoff of 450 eV, with no spin–orbit coupling, zero-point energy, tunnelling or entropy. The periodic cell has 184 sites and one defect, 8.8 Å from its images. Its size is fixed, as are the atoms at its second interface, 12.6 Å away through the Cu and 9.0 Å on the other side. The perfect crystal's cell has 108 sites, and meshes that are about as dense. A learned potential proposed the defect's forms and the hops between them, some of several atoms at once, from 4.5 Å into the Cu, where heights are negative, to 1.0 Å beyond the interface. The guest wasn't tried on the sites of the Mo or inside that, where it may lie lower. An optimiser of ours then relaxed on r²SCAN's forces the forms that might be lowest, and the forms and saddles of the lowest routes, aiming at 0.03 eV/Å, on 3 k-points and with a Gaussian smearing of 0.25 eV. Those runs had no spin. It passed by those of the host's hops that the potential, corrected by the case's DFT results, put about 0.3 eV or more under their route's top. Hops in which atoms pass from site to site in a ring round the cell were left out. Each relaxed hop was traced from end to end, in steps that move no atom by more than about 1 Å, so a short one may have no points but its ends and its top. No frequencies were calculated. Each energy is a single point on 24 k-points, with a search for lower electronic states, extrapolated from a smearing of 0.15 eV. There the program solves a few k-points and interpolates to the rest, and the search's trials take a coarser mesh. The other methods are such single points on r²SCAN's deciding structures, on 24 k-points, scaled to their own volume of Cu: PBEsol (360 eV, lengths × 0.9964) and RPBE (360 eV, lengths × 1.0269). Lengths, charges and moments are r²SCAN's. A route is a chain of hops that carries Sn on without end, at least partly along the named direction, and its migration barrier is its highest point over that defect's lowest form. A guest and its vacancy or extra atom travel together, within about half the cell's width, so routes on which they part are left out. Each activation energy counts from the lowest state in its own cell, so where the interface binds the mover it can have a higher one than the crystal and still carry more. An activation energy adds the cost of forming that defect from the lowest state of Sn in the same cell, with the host's atoms taken from or given to the perfect crystal.", "known_errors": "In random cases without a gap, a second search, twice as hard and on another potential, changed the easiest direction's value by 0.03 eV on average (2% of the mean value), and by over 0.1 eV in 4 of 32, and the other direction's by 0.02 eV on average (1% of the mean value), and by over 0.1 eV in 3 of 32. In tests, mostly of metals' grain boundaries, a new search in a cell of about twice the area changed the easiest direction's value by 0.15 eV on average (8% of the mean value), and by over 0.1 eV in 7 of 12, and the other direction's by 0.13 eV on average (6% of the mean value), and by over 0.1 eV in 3 of 11. One ordered boundary or interface at 0 K isn't a real one, which is more disordered and has many routes.", "lab_check": "This sort missed its lab check, of activation energies along wires' interfaces. Differences between liners or caps were off by 0.39 eV, or 128% of their measured size. Real liners and caps are often amorphous, and ours are crystals.", "clean_interface": {"method": "r²SCAN", "surface_cells_of_wire_and_partner": [10, 8], "angle_between_their_shortest_lattice_vectors_deg": 5.3, "wire_strain_percent": 0, "partner_principal_strains_percent": [0.3, -1.7], "wire_thickness_A": 12.6, "partner_thickness_A": 9.0, "wire_atoms_in_a_full_layer": 20, "wire_atoms_added_at_the_interface": 0, "wires_outer_layers": [{"atoms": 20, "spacing_from_the_partners_first_layer_A": 2.26}], "pairs_across_the_interface": {"Cu-Mo": {"shortest_A": 2.63, "within_3.43_A": {"pairs_per_nm2": 54.2, "mean_A": 2.83}}}, "work_of_separation_J_m2": 3.59, "work_of_parting_one_layer_within_the_wire_J_m2": 3.09, "found_by": "learned potentials' searches over translations and the number of the wire's atoms, with the lowest forms relaxed in r²SCAN. The orientation and termination were chosen, and the interface was kept sharp."}, "in_the_perfect_crystal": [{"defect": "Sn on a site", "searched": {"PET-MAD": {"starts": 5, "forms": 1}, "r²SCAN": {"forms": 1}}, "forms": [{"form": "A", "Sn": {"neighbours_A": {"Cu": [2.61, 2.61, 2.61, 2.61, 2.61, 2.62, 2.62, 2.62, 2.62, 2.62, 2.62, 2.62]}, "next_atom_beyond_those_A": 3.59, "Voronoi_volume_A3": 12.7, "from_the_nearest_Cu_site_A": 0.0, "Bader_charge_e": 0.35}, "over_the_lowest_form_eV": {"r²SCAN": 0.0}}], "lowest_form_over_the_lowest_state_of_Sn_here_eV": {"r²SCAN": 0.0, "PBEsol": 0.0, "RPBE": 0.0}}, {"defect": "Sn in place of Cu, with one Cu vacancy", "searched": {"PET-MAD": {"starts": 20, "forms": 6, "paths": 10}, "r²SCAN": {"forms": 2, "paths": 2, "further_tops_looked_at": 1}}, "forms": [{"form": "A", "Sn": {"neighbours_A": {"Cu": [2.56, 2.56, 2.56, 2.56, 2.61, 2.61, 2.68, 2.68, 2.68, 2.68, 2.74]}, "next_atom_beyond_those_A": 3.41, "Voronoi_volume_A3": 14.0, "from_the_nearest_Cu_site_A": 0.2, "Bader_charge_e": 0.36}, "emptiest_Cu_site_before_it_was_emptied": {"neighbours_A": {"Cu": [2.53, 2.53, 2.53, 2.53, 2.53, 2.53, 2.53, 2.53, 2.53, 2.53, 2.53, 2.53]}, "next_atom_beyond_those_A": 3.58, "Voronoi_volume_A3": 11.4}, "nearest_atom_to_that_site_now_A": 2.33, "Sn_to_that_A": 2.33, "over_the_lowest_form_eV": {"r²SCAN": 0.0}}, {"form": "B", "Sn": {"neighbours_A": {"Cu": [2.61, 2.61, 2.61, 2.61, 2.61, 2.62, 2.62, 2.62, 2.62, 2.63, 2.63, 2.63]}, "next_atom_beyond_those_A": 3.57, "Voronoi_volume_A3": 12.7, "from_the_nearest_Cu_site_A": 0.02, "Bader_charge_e": 0.35}, "emptiest_Cu_site_before_it_was_emptied": {"neighbours_A": {"Cu": [2.53, 2.53, 2.53, 2.53, 2.53, 2.53, 2.53, 2.53, 2.53, 2.53, 2.53, 2.53]}, "next_atom_beyond_those_A": 3.58, "Voronoi_volume_A3": 11.4}, "nearest_atom_to_that_site_now_A": 2.43, "Sn_to_that_A": 4.36, "over_the_lowest_form_eV": {"r²SCAN": 0.33}}], "lowest_form_over_the_lowest_state_of_Sn_here_eV": {"r²SCAN": 0.82, "PBEsol": 0.91, "RPBE": 0.72}, "main_hops": [{"hop": 1, "between_forms": ["A", "A"], "atoms_that_move_A": [["Sn", 2.13]], "Sn_at_the_top": {"neighbours_A": {"Cu": [2.45, 2.45, 2.45, 2.45, 2.79, 2.79, 2.79, 2.79]}, "next_atom_beyond_those_A": 3.32, "Voronoi_volume_A3": 15.6, "Bader_charge_e": 0.43}, "top_over_its_two_ends_eV": {"r²SCAN": [0.51, 0.51]}, "top_over_the_lowest_form_eV": {"r²SCAN": 0.51}}, {"hop": 2, "between_forms": ["A", "B"], "atoms_that_move_A": [["Cu", 2.42]], "Cu_at_the_top": {"neighbours_A": {"Cu": [2.33, 2.34, 2.35, 2.35]}, "next_atom_beyond_those_A": 2.73, "Voronoi_volume_A3": 14.5, "Bader_charge_e": 0.07}, "top_over_its_two_ends_eV": {"r²SCAN": [0.86, 0.52]}, "top_over_the_lowest_form_eV": {"r²SCAN": 0.86}}], "lowest_route_in_any_direction": {"hops_in_a_repeat": 7, "repeat_A": 2.53, "highest_hop": 2, "migration_barrier_eV": {"r²SCAN": 0.86, "PBEsol": 0.86, "RPBE": 0.73}}}, {"defect": "Sn as an interstitial, or on a site beside an interstitial Cu atom", "not_calculated": "The learned potential put this defect's forms, and any routes that it found, over 1 eV above another's."}], "at_the_interface": [{"defect": "Sn on a site", "searched": {"PET-MAD": {"starts": 28, "forms": 12}, "r²SCAN": {"forms": 4}}, "forms": [{"form": "A", "Sn": {"height_A": -1.09, "neighbours_A": {"Cu": [2.58, 2.58, 2.59, 2.59, 2.64, 2.64, 2.68, 2.68, 2.75], "Mo": [2.76, 2.9, 2.9]}, "next_atom_beyond_those_A": 3.36, "Voronoi_volume_A3": 13.7, "from_the_nearest_Cu_site_A": 0.05, "Bader_charge_e": 0.17}, "over_the_lowest_form_eV": {"r²SCAN": 0.0}}, {"form": "B", "Sn": {"height_A": -1.1, "neighbours_A": {"Cu": [2.55, 2.58, 2.6, 2.62, 2.63, 2.65, 2.65, 2.71, 2.75], "Mo": [2.75, 2.83, 3.0]}, "next_atom_beyond_those_A": 3.38, "Voronoi_volume_A3": 13.7, "from_the_nearest_Cu_site_A": 0.11, "Bader_charge_e": 0.17}, "over_the_lowest_form_eV": {"r²SCAN": 0.04}}], "lowest_form_over_the_lowest_state_of_Sn_here_eV": {"r²SCAN": 0.0, "PBEsol": 0.0, "RPBE": 0.0}}, {"defect": "Sn in place of Cu, with one Cu vacancy", "searched": {"PET-MAD": {"starts": 292, "forms": 233, "paths": 597}, "r²SCAN": {"forms": 47, "paths": 34, "further_tops_looked_at": 24}}, "forms": [{"form": "A", "Sn": {"height_A": -1.09, "neighbours_A": {"Cu": [2.52, 2.55, 2.56, 2.62, 2.84, 2.91, 2.99, 3.02, 3.03], "Mo": [2.78, 2.87, 2.88]}, "next_atom_beyond_those_A": 3.39, "Voronoi_volume_A3": 15.8, "from_the_nearest_Cu_site_A": 0.47, "Bader_charge_e": 0.14}, "emptiest_Cu_site_before_it_was_emptied": {"height_A": -1.16, "neighbours_A": {"Cu": [2.38, 2.41, 2.48, 2.51, 2.52, 2.55, 2.58, 2.64, 2.66], "Mo": [2.64, 2.68]}, "next_atom_beyond_those_A": 3.34, "Voronoi_volume_A3": 12.2}, "nearest_atom_to_that_site_now_A": 1.94, "Sn_to_that_A": 1.94, "over_the_lowest_form_eV": {"r²SCAN": 0.0}}, {"form": "B", "Sn": {"height_A": -1.1, "neighbours_A": {"Cu": [2.5, 2.54, 2.54, 2.65, 2.89, 2.93, 2.98, 3.06, 3.1], "Mo": [2.75, 2.88, 2.91]}, "next_atom_beyond_those_A": 3.37, "Voronoi_volume_A3": 16.0, "from_the_nearest_Cu_site_A": 0.72, "Bader_charge_e": 0.15}, "emptiest_Cu_site_before_it_was_emptied": {"height_A": -1.18, "neighbours_A": {"Cu": [2.38, 2.42, 2.51, 2.52, 2.53, 2.53, 2.54, 2.63, 2.66], "Mo": [2.66, 2.67]}, "next_atom_beyond_those_A": 3.38, "Voronoi_volume_A3": 12.2}, "nearest_atom_to_that_site_now_A": 1.67, "Sn_to_that_A": 1.67, "over_the_lowest_form_eV": {"r²SCAN": 0.0}}, {"form": "C", "Sn": {"height_A": -1.12, "neighbours_A": {"Cu": [2.51, 2.51, 2.56, 2.66, 2.92, 2.93, 2.93, 3.0, 3.04], "Mo": [2.75, 2.87, 2.95]}, "next_atom_beyond_those_A": 3.42, "Voronoi_volume_A3": 15.9, "from_the_nearest_Cu_site_A": 0.69, "Bader_charge_e": 0.16}, "emptiest_Cu_site_before_it_was_emptied": {"height_A": -1.16, "neighbours_A": {"Cu": [2.38, 2.41, 2.48, 2.51, 2.52, 2.55, 2.58, 2.64, 2.66], "Mo": [2.64, 2.68]}, "next_atom_beyond_those_A": 3.34, "Voronoi_volume_A3": 12.2}, "nearest_atom_to_that_site_now_A": 1.7, "Sn_to_that_A": 1.7, "over_the_lowest_form_eV": {"r²SCAN": 0.02}}, {"form": "D", "Sn": {"height_A": -1.13, "neighbours_A": {"Cu": [2.51, 2.53, 2.57, 2.68, 2.87, 2.88, 2.88, 2.96, 3.09], "Mo": [2.78, 2.86, 2.92]}, "next_atom_beyond_those_A": 3.44, "Voronoi_volume_A3": 15.9, "from_the_nearest_Cu_site_A": 0.44, "Bader_charge_e": 0.15}, "emptiest_Cu_site_before_it_was_emptied": {"height_A": -1.18, "neighbours_A": {"Cu": [2.38, 2.42, 2.51, 2.52, 2.53, 2.53, 2.54, 2.63, 2.66], "Mo": [2.66, 2.67]}, "next_atom_beyond_those_A": 3.38, "Voronoi_volume_A3": 12.2}, "nearest_atom_to_that_site_now_A": 1.98, "Sn_to_that_A": 1.98, "over_the_lowest_form_eV": {"r²SCAN": 0.05}}, {"form": "E", "Sn": {"height_A": -1.09, "neighbours_A": {"Cu": [2.53, 2.55, 2.57, 2.6, 2.8, 2.89, 2.96, 3.0, 3.01], "Mo": [2.81, 2.85, 2.86]}, "next_atom_beyond_those_A": 3.41, "Voronoi_volume_A3": 15.7, "from_the_nearest_Cu_site_A": 0.35, "Bader_charge_e": 0.14}, "emptiest_Cu_site_before_it_was_emptied": {"height_A": -1.09, "neighbours_A": {"Cu": [2.41, 2.49, 2.5, 2.52, 2.53, 2.56, 2.58, 2.64, 2.66], "Mo": [2.63, 2.72, 3.03]}, "next_atom_beyond_those_A": 3.44, "Voronoi_volume_A3": 12.4}, "nearest_atom_to_that_site_now_A": 1.84, "Sn_to_that_A": 2.19, "over_the_lowest_form_eV": {"r²SCAN": 0.15}}, {"form": "F", "Sn": {"height_A": -1.13, "neighbours_A": {"Cu": [2.49, 2.57, 2.59, 2.6, 2.67, 2.7, 2.77, 2.78, 3.27], "Mo": [2.76, 2.85, 2.97]}, "next_atom_beyond_those_A": 3.7, "Voronoi_volume_A3": 14.9, "from_the_nearest_Cu_site_A": 0.46, "Bader_charge_e": 0.16}, "emptiest_Cu_site_before_it_was_emptied": {"height_A": -1.09, "neighbours_A": {"Cu": [2.41, 2.49, 2.5, 2.52, 2.53, 2.56, 2.58, 2.64, 2.66], "Mo": [2.63, 2.72, 3.03]}, "next_atom_beyond_those_A": 3.44, "Voronoi_volume_A3": 12.4}, "nearest_atom_to_that_site_now_A": 1.94, "Sn_to_that_A": 2.18, "over_the_lowest_form_eV": {"r²SCAN": 0.37}}, {"form": "G", "Sn": {"height_A": -1.11, "neighbours_A": {"Cu": [2.54, 2.55, 2.6, 2.61, 2.61, 2.71, 2.74, 2.75], "Mo": [2.74, 2.82, 3.02]}, "next_atom_beyond_those_A": 3.35, "Voronoi_volume_A3": 14.8, "from_the_nearest_Cu_site_A": 0.07, "Bader_charge_e": 0.15}, "emptiest_Cu_site_before_it_was_emptied": {"height_A": -1.09, "neighbours_A": {"Cu": [2.41, 2.49, 2.5, 2.52, 2.53, 2.56, 2.58, 2.64, 2.66], "Mo": [2.63, 2.72, 3.03]}, "next_atom_beyond_those_A": 3.44, "Voronoi_volume_A3": 12.4}, "nearest_atom_to_that_site_now_A": 1.91, "Sn_to_that_A": 2.6, "over_the_lowest_form_eV": {"r²SCAN": 0.38}}, {"form": "H", "Sn": {"height_A": -1.09, "neighbours_A": {"Cu": [2.54, 2.55, 2.58, 2.58, 2.76, 2.88, 2.89, 2.96, 3.03], "Mo": [2.81, 2.85, 2.86]}, "next_atom_beyond_those_A": 3.45, "Voronoi_volume_A3": 15.6, "from_the_nearest_Cu_site_A": 0.38, "Bader_charge_e": 0.14}, "emptiest_Cu_site_before_it_was_emptied": {"height_A": -1.06, "neighbours_A": {"Cu": [2.49, 2.49, 2.52, 2.52, 2.55, 2.55, 2.58, 2.58, 2.7], "Mo": [2.64, 2.82, 2.82]}, "next_atom_beyond_those_A": 3.42, "Voronoi_volume_A3": 12.5}, "nearest_atom_to_that_site_now_A": 1.8, "Sn_to_that_A": 2.38, "over_the_lowest_form_eV": {"r²SCAN": 0.42}}, {"form": "I", "Sn": {"height_A": -1.1, "neighbours_A": {"Cu": [2.55, 2.57, 2.58, 2.6, 2.61, 2.67, 2.74, 2.76, 2.77, 3.32], "Mo": [2.76, 2.82, 3.0]}, "next_atom_beyond_those_A": 3.71, "Voronoi_volume_A3": 13.9, "from_the_nearest_Cu_site_A": 0.12, "Bader_charge_e": 0.17}, "emptiest_Cu_site_before_it_was_emptied": {"height_A": -1.16, "neighbours_A": {"Cu": [2.38, 2.41, 2.48, 2.51, 2.52, 2.55, 2.58, 2.64, 2.66], "Mo": [2.64, 2.68]}, "next_atom_beyond_those_A": 3.34, "Voronoi_volume_A3": 12.2}, "nearest_atom_to_that_site_now_A": 2.02, "Sn_to_that_A": 4.36, "over_the_lowest_form_eV": {"r²SCAN": 0.48}}], "lowest_form_over_the_lowest_state_of_Sn_here_eV": {"r²SCAN": 0.5, "PBEsol": 0.59, "RPBE": 0.55}, "main_hops": [{"hop": 1, "between_forms": ["E", "G"], "atoms_that_move_A": [["Cu", 2.95], ["Sn", 2.26], ["Cu", 0.87], ["Cu", 0.82]], "Sn_at_the_top": {"height_A": -1.1, "neighbours_A": {"Cu": [2.48, 2.53, 2.55, 2.56, 2.58, 2.6, 2.69, 2.79, 3.24], "Mo": [2.77, 2.83, 2.92]}, "next_atom_beyond_those_A": 3.66, "Voronoi_volume_A3": 13.6, "Bader_charge_e": 0.12}, "top_over_its_two_ends_eV": {"r²SCAN": [0.85, 0.61]}, "top_over_the_lowest_form_eV": {"r²SCAN": 1.0}}, {"hop": 2, "between_forms": ["I", "H"], "atoms_that_move_A": [["Cu", 2.29]], "Cu_at_the_top": {"height_A": -1.05, "neighbours_A": {"Cu": [2.29, 2.33, 2.36, 2.8], "Mo": [2.6, 2.68], "Sn": [2.85]}, "next_atom_beyond_those_A": 2.96, "Voronoi_volume_A3": 14.9, "Bader_charge_e": -0.1}, "top_over_its_two_ends_eV": {"r²SCAN": [0.61, 0.66]}, "top_over_the_lowest_form_eV": {"r²SCAN": 1.08}}, {"hop": 3, "between_forms": ["B", "F"], "atoms_that_move_A": [["Cu", 2.48], ["Cu", 1.79], ["Cu", 1.71], ["Sn", 1.28]], "Sn_at_the_top": {"height_A": -1.14, "neighbours_A": {"Cu": [2.53, 2.54, 2.58, 2.62, 2.76, 2.85, 2.86, 2.87, 3.1], "Mo": [2.79, 2.86, 2.9]}, "next_atom_beyond_those_A": 3.52, "Voronoi_volume_A3": 14.9, "Bader_charge_e": 0.12}, "top_over_its_two_ends_eV": {"r²SCAN": [1.19, 0.82]}, "top_over_the_lowest_form_eV": {"r²SCAN": 1.19}}, {"hop": 4, "between_forms": ["one that isn't listed", "one that isn't listed"], "atoms_that_move_A": [["Cu", 2.28]], "Cu_at_the_top": {"height_A": -2.01, "neighbours_A": {"Cu": [2.35, 2.36, 2.42, 2.44, 2.46, 2.47, 2.72, 2.77]}, "next_atom_beyond_those_A": 3.17, "Voronoi_volume_A3": 14.1, "Bader_charge_e": 0.03}, "top_over_the_lowest_form_eV": {"r²SCAN": 1.19}}, {"hop": 5, "between_forms": ["B", "one that isn't listed"], "atoms_that_move_A": [["Cu", 2.65], ["Cu", 2.09]], "Cu_at_the_top": {"height_A": -1.35, "neighbours_A": {"Cu": [2.21, 2.31, 2.35, 2.55, 2.56, 2.58], "Mo": [2.51], "Sn": [2.68]}, "next_atom_beyond_those_A": 3.16, "Voronoi_volume_A3": 13.1, "Bader_charge_e": -0.15}, "top_over_the_lowest_form_eV": {"r²SCAN": 1.19}}, {"hop": 6, "between_forms": ["one that isn't listed", "one that isn't listed"], "atoms_that_move_A": [["Cu", 2.53]], "Cu_at_the_top": {"height_A": -1.99, "neighbours_A": {"Cu": [2.36, 2.38, 2.42, 2.42, 2.46, 2.49, 2.72, 2.79]}, "next_atom_beyond_those_A": 3.18, "Voronoi_volume_A3": 14.3, "Bader_charge_e": 0.03}, "top_over_the_lowest_form_eV": {"r²SCAN": 1.2}}], "lowest_route_along_[-101]": {"hops_in_a_repeat": 33, "repeat_A": {"[-101]": 12.64, "[1-21]": 0.0}, "highest_hop": 6, "migration_barrier_eV": {"r²SCAN": 1.2, "PBEsol": 1.23, "RPBE": 1.0}}, "lowest_route_along_[1-21]": {"hops_in_a_repeat": 6, "repeat_A": {"[-101]": 0.0, "[1-21]": 4.38}, "highest_hop": 2, "migration_barrier_eV": {"r²SCAN": 1.08, "PBEsol": 1.1, "RPBE": 0.9}}}, {"defect": "Sn as an interstitial, or on a site beside an interstitial Cu atom", "not_calculated": "The learned potential put this defect's forms, and any routes that it found, over 1 eV above another's."}], "result": {"in the perfect crystal": {"carried_in_r²SCAN_by": "Sn in place of Cu, with one Cu vacancy", "activation_energy_eV": {"r²SCAN": 1.68, "PBEsol": 1.77, "RPBE": 1.45}}, "along [-101]": {"carried_in_r²SCAN_by": "Sn in place of Cu, with one Cu vacancy", "activation_energy_eV": {"r²SCAN": 1.7, "PBEsol": 1.82, "RPBE": 1.55}}, "along [1-21]": {"carried_in_r²SCAN_by": "Sn in place of Cu, with one Cu vacancy", "activation_energy_eV": {"r²SCAN": 1.58, "PBEsol": 1.68, "RPBE": 1.45}}, "segregation_energy_eV_negative_if_bound": {"r²SCAN": -0.4, "PBEsol": -0.36, "RPBE": -0.47}, "easiest_top_over_the_lowest_state_in_the_perfect_crystal_eV": {"r²SCAN": 1.18, "PBEsol": 1.32, "RPBE": 0.98}, "easiest_direction_less_the_perfect_crystal_eV": {"r²SCAN": -0.1, "PBEsol": -0.09, "RPBE": 0.0}, "agreement": "In r²SCAN and PBEsol the activation energy is lower along the interface. In RPBE the difference is within 0.05 eV of zero. They span 0.10 eV, or 100% of the largest.", "with_the_segregation_energy_counted": {"about": "That difference plus the segregation energy is the change in the activation energy of the flux of Sn, while it's dilute and in equilibrium with the perfect crystal. A strongly bound one soon fills its sites, and then gains less.", "easiest_direction_less_the_perfect_crystal_eV": {"r²SCAN": -0.49, "PBEsol": -0.45, "RPBE": -0.47}, "agreement": "The methods agree on the sign. In r²SCAN, PBEsol and RPBE that flux has a lower activation energy along the interface. They span 0.04 eV, or 8% of the largest."}, "log10_rates": {"about": "The common logarithm of (kT/h) exp(−E/kT), per second, with that activation energy as E. The prefactor is assumed, and entropies and correlation are left out, so it may be off by a few powers of ten.", "at_100_C": {"easiest direction": {"r²SCAN": -8.4, "PBEsol": -9.8, "RPBE": -6.7, "spread": 3.1}, "perfect crystal": {"r²SCAN": -9.8, "PBEsol": -11.0, "RPBE": -6.7, "spread": 4.3}}, "at_400_C": {"easiest direction": {"r²SCAN": 1.3, "PBEsol": 0.6, "RPBE": 2.3, "spread": 1.7}, "perfect crystal": {"r²SCAN": 0.6, "PBEsol": -0.1, "RPBE": 2.3, "spread": 2.4}}}}, "structures": {"of": "Sn in place of Cu, with one Cu vacancy, at the interface, relaxed in r²SCAN", "cell_A": [[0.0, 8.7579, 0.0], [-12.641, 0.0, 0.0], [0.0, 0.8356, 21.565]], "interface_at_z_A": 10.78, "symbols": "Mo Mo Mo Mo Mo Mo Mo Mo Mo Mo Mo Mo Mo Mo Mo Mo Cu Cu Cu Cu Cu Cu Cu Cu Cu Cu Cu Cu Cu Cu Cu Cu Cu Cu Cu Cu Mo Mo Mo Mo Mo Mo Mo Mo Mo Mo Mo Mo Mo Mo Mo Mo Mo Mo Mo Mo Mo Mo Mo Mo Mo Mo Mo Mo Mo Mo Mo Mo Mo Mo Mo Mo Mo Mo Mo Mo Mo Mo Mo Mo Mo Mo Mo Mo Cu Cu Cu Cu Cu Cu Cu Cu Cu Cu Cu Cu Cu Cu Cu Cu Cu Cu Cu Cu Cu Cu Cu Cu Cu Cu Cu Cu Cu Cu Cu Cu Cu Cu Cu Cu Cu Cu Cu Cu Cu Cu Cu Cu Cu Cu Cu Cu Cu Cu Cu Cu Cu Cu Cu Cu Cu Cu Cu Cu Cu Cu Cu Cu Cu Cu Cu Cu Cu Cu Cu Cu Cu Cu Cu Cu Cu Cu Cu Cu Cu Cu Cu Cu Cu Cu Cu Cu Cu Cu Cu Cu Cu Cu Cu Cu Cu Cu Sn", "lowest_form_A": [[-3.16, 2.21, 18.61], [-1.58, 4.44, 18.61], [-12.64, 2.3, 18.58], [-11.06, 4.5, 18.57], [-9.48, 2.3, 18.58], [-7.9, 4.44, 18.61], [-6.32, 2.21, 18.61], [-4.74, 4.38, 18.6], [-3.16, 6.59, 18.61], [-1.58, 8.82, 18.61], [-12.64, 6.68, 18.58], [-11.06, 8.88, 18.57], [-9.48, 6.68, 18.58], [-7.9, 8.82, 18.61], [-6.32, 6.59, 18.61], [-4.74, 8.76, 18.6], [-3.46, 3.55, 20.86], [-4.74, 1.41, 20.83], [-0.95, 3.27, 20.89], [-2.2, 1.24, 20.91], [-11.06, 3.08, 20.79], [-12.34, 0.94, 20.82], [-8.52, 3.27, 20.89], [-9.78, 0.94, 20.82], [-6.01, 3.55, 20.86], [-7.27, 1.24, 20.91], [-3.46, 7.93, 20.86], [-4.74, 5.79, 20.83], [-0.95, 7.64, 20.89], [-2.2, 5.62, 20.91], [-11.06, 7.46, 20.79], [-12.34, 5.32, 20.82], [-8.52, 7.64, 20.89], [-9.78, 5.32, 20.82], [-6.01, 7.93, 20.86], [-7.27, 5.62, 20.91], [-11.02, 2.29, 11.91], [-9.44, 4.46, 11.91], [-7.87, 2.24, 11.92], [-6.32, 4.41, 11.95], [-4.75, 2.21, 12.0], [-3.1, 4.4, 11.87], [-1.5, 2.29, 11.91], [-12.58, 4.48, 11.92], [-12.62, 2.28, 14.13], [-11.03, 4.47, 14.14], [-9.46, 2.27, 14.13], [-7.88, 4.44, 14.15], [-6.3, 2.23, 14.16], [-4.71, 4.42, 14.15], [-3.13, 2.24, 14.14], [-1.56, 4.44, 14.13], [-1.56, 2.25, 16.38], [-12.63, 4.47, 16.37], [-11.04, 2.28, 16.37], [-9.46, 4.46, 16.38], [-7.88, 2.25, 16.39], [-6.3, 4.42, 16.39], [-4.72, 2.22, 16.39], [-3.14, 4.42, 16.38], [-11.01, 6.67, 11.92], [-9.44, 8.84, 11.91], [-7.88, 6.62, 11.91], [-6.3, 8.77, 11.95], [-4.72, 6.59, 11.94], [-3.12, 8.77, 11.93], [-1.54, 6.62, 11.88], [-12.58, 8.84, 11.92], [-12.62, 6.65, 14.13], [-11.04, 8.85, 14.13], [-9.46, 6.64, 14.14], [-7.88, 8.81, 14.14], [-6.29, 6.6, 14.15], [-4.71, 8.78, 14.15], [-3.13, 6.6, 14.13], [-1.55, 8.82, 14.12], [-1.56, 6.63, 16.38], [-12.63, 8.84, 16.37], [-11.05, 6.66, 16.37], [-9.46, 8.84, 16.37], [-7.88, 6.63, 16.38], [-6.3, 8.8, 16.39], [-4.72, 6.6, 16.39], [-3.14, 8.8, 16.38], [-2.25, 1.84, 1.39], [-3.5, 4.06, 1.4], [-12.34, 1.73, 1.34], [-0.97, 3.97, 1.37], [-9.8, 1.74, 1.34], [-11.06, 3.91, 1.32], [-7.25, 1.84, 1.4], [-8.52, 3.97, 1.38], [-4.75, 1.89, 1.39], [-6.0, 4.07, 1.4], [-7.28, 3.28, 3.46], [-8.55, 1.07, 3.43], [-4.76, 3.3, 3.48], [-6.02, 1.11, 3.47], [-2.24, 3.28, 3.45], [-3.5, 1.1, 3.46], [-12.34, 3.24, 3.39], [-0.97, 1.06, 3.41], [-9.81, 3.24, 3.4], [-11.08, 1.04, 3.39], [-6.04, 2.57, 5.53], [-7.3, 0.36, 5.52], [-3.49, 2.56, 5.52], [-4.77, 0.38, 5.53], [-0.94, 2.52, 5.45], [-2.23, 0.33, 5.46], [-11.07, 2.51, 5.46], [-12.34, 0.32, 5.46], [-8.56, 2.53, 5.49], [-9.84, 0.32, 5.48], [-4.79, 1.89, 7.56], [-6.05, 4.09, 7.61], [-2.14, 1.79, 7.44], [-3.46, 4.03, 7.7], [-12.31, 1.74, 7.53], [-0.95, 3.93, 7.55], [-9.84, 1.76, 7.54], [-11.1, 3.92, 7.55], [-7.32, 1.86, 7.57], [-8.6, 4.0, 7.54], [-4.9, 3.76, 9.79], [-0.86, 0.93, 9.59], [-1.17, 5.18, 9.66], [-11.07, 0.87, 9.68], [-12.4, 3.07, 9.67], [-8.58, 1.13, 9.61], [-9.85, 3.16, 9.63], [-6.08, 1.43, 9.71], [-7.37, 3.48, 9.64], [-2.24, 6.21, 1.4], [-3.5, 8.44, 1.39], [-12.34, 6.11, 1.34], [-0.97, 8.34, 1.37], [-9.79, 6.12, 1.35], [-11.06, 8.29, 1.33], [-7.25, 6.22, 1.41], [-8.52, 8.35, 1.38], [-4.75, 6.26, 1.39], [-6.0, 8.44, 1.4], [-7.28, 7.66, 3.46], [-8.54, 5.45, 3.43], [-4.76, 7.68, 3.47], [-6.01, 5.48, 3.48], [-2.24, 7.64, 3.44], [-3.5, 5.48, 3.49], [-12.34, 7.61, 3.4], [-0.97, 5.44, 3.43], [-9.82, 7.62, 3.41], [-11.08, 5.42, 3.4], [-6.03, 6.94, 5.55], [-7.29, 4.74, 5.52], [-3.5, 6.93, 5.53], [-4.75, 4.74, 5.58], [-0.97, 6.88, 5.48], [-2.23, 4.71, 5.54], [-11.1, 6.88, 5.48], [-12.34, 4.7, 5.47], [-8.57, 6.91, 5.5], [-9.83, 4.71, 5.47], [-4.78, 6.27, 7.62], [-6.05, 8.46, 7.61], [-2.23, 6.18, 7.58], [-3.5, 8.43, 7.57], [-12.37, 6.08, 7.58], [-0.94, 8.31, 7.52], [-9.87, 6.13, 7.55], [-11.11, 8.29, 7.57], [-7.34, 6.24, 7.58], [-8.6, 8.37, 7.55], [-3.56, 5.78, 9.68], [-4.76, 8.07, 9.73], [0.22, 7.38, 9.7], [-2.24, 7.72, 9.59], [-11.15, 5.24, 9.69], [-8.61, 5.5, 9.6], [-9.85, 7.52, 9.64], [-6.11, 5.84, 9.72], [-7.34, 7.88, 9.65], [-3.26, 1.81, 9.69]], "top_of_the_easiest_route_A": [[-3.16, 2.21, 18.61], [-1.58, 4.44, 18.61], [-12.64, 2.3, 18.58], [-11.06, 4.5, 18.57], [-9.48, 2.3, 18.58], [-7.9, 4.44, 18.61], [-6.32, 2.21, 18.61], [-4.74, 4.38, 18.6], [-3.16, 6.59, 18.61], [-1.58, 8.82, 18.61], [-12.64, 6.68, 18.58], [-11.06, 8.88, 18.57], [-9.48, 6.68, 18.58], [-7.9, 8.82, 18.61], [-6.32, 6.59, 18.61], [-4.74, 8.76, 18.6], [-3.46, 3.55, 20.86], [-4.74, 1.41, 20.83], [-0.95, 3.27, 20.89], [-2.2, 1.24, 20.91], [-11.06, 3.08, 20.79], [-12.34, 0.94, 20.82], [-8.52, 3.27, 20.89], [-9.78, 0.94, 20.82], [-6.01, 3.55, 20.86], [-7.27, 1.24, 20.91], [-3.46, 7.93, 20.86], [-4.74, 5.79, 20.83], [-0.95, 7.64, 20.89], [-2.2, 5.62, 20.91], [-11.06, 7.46, 20.79], [-12.34, 5.32, 20.82], [-8.52, 7.64, 20.89], [-9.78, 5.32, 20.82], [-6.01, 7.93, 20.86], [-7.27, 5.62, 20.91], [-11.1, 2.28, 11.9], [-9.53, 4.47, 11.92], [-7.89, 2.3, 11.82], [-6.4, 4.45, 11.95], [-4.83, 2.21, 12.02], [-3.26, 4.37, 11.92], [-1.61, 2.22, 11.96], [-12.67, 4.43, 11.9], [-12.67, 2.25, 14.13], [-11.1, 4.46, 14.13], [-9.51, 2.28, 14.11], [-7.94, 4.44, 14.14], [-6.36, 2.24, 14.15], [-4.78, 4.41, 14.17], [-3.18, 2.22, 14.17], [-1.62, 4.42, 14.13], [-1.59, 2.24, 16.38], [-12.66, 4.46, 16.37], [-11.07, 2.28, 16.36], [-9.49, 4.46, 16.37], [-7.92, 2.25, 16.38], [-6.34, 4.42, 16.39], [-4.76, 2.22, 16.39], [-3.17, 4.41, 16.39], [-11.11, 6.65, 11.9], [-9.53, 8.85, 11.92], [-7.96, 6.64, 11.92], [-6.39, 8.77, 11.95], [-4.78, 6.58, 11.94], [-3.21, 8.74, 11.97], [-1.62, 6.58, 11.92], [-12.69, 8.8, 11.9], [-12.68, 6.63, 14.12], [-11.09, 8.84, 14.12], [-9.51, 6.65, 14.14], [-7.94, 8.84, 14.13], [-6.35, 6.61, 14.16], [-4.77, 8.78, 14.17], [-3.19, 6.58, 14.15], [-1.61, 8.79, 14.15], [-1.59, 6.62, 16.38], [-12.65, 8.84, 16.37], [-11.08, 6.66, 16.36], [-9.5, 8.85, 16.37], [-7.92, 6.64, 16.38], [-6.34, 8.8, 16.39], [-4.75, 6.6, 16.4], [-3.17, 8.79, 16.39], [-2.19, 1.85, 1.4], [-3.44, 4.07, 1.4], [-12.28, 1.75, 1.34], [-0.92, 3.98, 1.38], [-9.74, 1.74, 1.34], [-11.02, 3.92, 1.32], [-7.19, 1.84, 1.39], [-8.47, 3.98, 1.37], [-4.69, 1.9, 1.38], [-5.94, 4.07, 1.39], [-7.18, 3.3, 3.44], [-8.44, 1.09, 3.42], [-4.65, 3.31, 3.47], [-5.91, 1.12, 3.46], [-2.13, 3.3, 3.47], [-3.39, 1.12, 3.47], [-12.24, 3.26, 3.4], [-0.86, 1.09, 3.43], [-9.71, 3.26, 3.4], [-10.97, 1.06, 3.39], [-5.9, 2.58, 5.5], [-7.14, 0.38, 5.52], [-3.35, 2.59, 5.53], [-4.61, 0.39, 5.52], [-0.8, 2.56, 5.48], [-2.07, 0.39, 5.51], [-10.92, 2.53, 5.45], [-12.18, 0.34, 5.46], [-8.41, 2.55, 5.49], [-9.66, 0.35, 5.47], [-4.68, 1.9, 7.52], [-5.89, 4.11, 7.51], [-2.0, 1.91, 7.52], [-3.35, 4.08, 7.72], [-12.11, 1.8, 7.51], [-0.74, 4.05, 7.56], [-9.62, 1.76, 7.55], [-10.86, 3.96, 7.52], [-7.15, 1.86, 7.62], [-8.39, 3.97, 7.56], [-5.68, 3.31, 9.73], [-0.66, 1.23, 9.61], [-1.82, 3.66, 9.74], [-10.83, 0.94, 9.64], [-12.04, 3.24, 9.59], [-8.37, 0.88, 9.65], [-9.51, 3.05, 9.68], [-5.97, 1.04, 9.63], [-2.19, 6.22, 1.41], [-3.44, 8.45, 1.4], [-12.29, 6.12, 1.35], [-0.92, 8.36, 1.38], [-9.75, 6.12, 1.34], [-11.02, 8.3, 1.33], [-7.19, 6.22, 1.4], [-8.47, 8.36, 1.37], [-4.69, 6.27, 1.38], [-5.94, 8.45, 1.39], [-7.17, 7.68, 3.45], [-8.44, 5.47, 3.41], [-4.65, 7.69, 3.46], [-5.9, 5.5, 3.46], [-2.13, 7.68, 3.46], [-3.39, 5.5, 3.48], [-12.24, 7.63, 3.41], [-0.87, 5.46, 3.45], [-9.71, 7.64, 3.4], [-10.98, 5.44, 3.39], [-5.88, 6.95, 5.52], [-7.16, 4.76, 5.48], [-3.33, 6.96, 5.53], [-4.6, 4.77, 5.54], [-0.81, 6.93, 5.5], [-2.09, 4.75, 5.56], [-10.92, 6.91, 5.46], [-12.18, 4.73, 5.47], [-8.4, 6.93, 5.49], [-9.67, 4.73, 5.46], [-4.54, 6.28, 7.58], [-5.86, 8.41, 7.56], [-2.02, 6.26, 7.6], [-3.29, 8.48, 7.57], [-12.09, 6.18, 7.52], [-0.73, 8.41, 7.55], [-9.6, 6.13, 7.57], [-10.84, 8.33, 7.53], [-7.12, 6.19, 7.58], [-8.37, 8.34, 7.56], [-3.19, 5.79, 9.73], [-4.5, 7.87, 9.67], [-0.62, 5.66, 9.62], [-1.94, 7.92, 9.68], [-10.76, 5.28, 9.65], [-12.06, 7.65, 9.59], [-8.07, 5.11, 9.72], [-9.53, 7.37, 9.7], [-5.65, 5.64, 9.64], [-7.05, 7.57, 9.63], [-3.37, 1.64, 9.7]]}, "run_times": ["search for forms and paths on the learned potential PET-MAD, 27 runs (107 to 184 atoms): 2 to 6,841 s each on 8 vCPUs (AMD EPYC, AMD EPYC 9755, Intel Xeon).", "search for forms and paths on the learned potential PET-MAD, 3 runs (183 to 185 atoms): 117 to 9,945 s each on 16 vCPUs (AMD EPYC, AMD EPYC 9755, Intel Xeon).", "force constants on the learned potential PET-MAD, from which DFT's optimiser starts, 23 runs (183 to 184 atoms): 56 to 592 s each on 8 vCPUs (AMD EPYC, AMD EPYC 9755, Intel Xeon).", "r²SCAN relaxations of forms, paths and saddles in the DFT code, 27 runs (183 to 184 atoms): 25 to 256 s each on one H100.", "r²SCAN single point, with a search for lower electronic states, in the DFT code, 17 runs (183 to 184 atoms): 52 to 69 s each on one H100.", "PBEsol stresses of the perfect crystal, for its lattice, in the DFT code (1 atoms): 4 s on 16 vCPUs (AMD EPYC).", "PBEsol single point, with a search for lower electronic states, in the DFT code, 7 runs (183 to 184 atoms): 27 to 37 s each on one H100.", "RPBE stresses of the perfect crystal, for its lattice, in the DFT code (1 atoms): 5 s on 16 vCPUs (AMD EPYC).", "RPBE single point, with a search for lower electronic states, in the DFT code, 7 runs (183 to 184 atoms): 27 to 38 s each on one H100.", "r²SCAN single point, with a search for lower electronic states, in the DFT code, 2 runs (108 to 184 atoms): 31 to 65 s each on one H200.", "PBEsol single point, with a search for lower electronic states, in the DFT code (184 atoms): 24 s on one H200.", "RPBE single point, with a search for lower electronic states, in the DFT code (184 atoms): 29 s on one H200.", "r²SCAN relaxations of forms, paths and saddles in the DFT code, 5 runs (107 to 108 atoms): 99 to 197 s each on 8 vCPUs (AMD EPYC).", "PBEsol single point, with a search for lower electronic states, in the DFT code, 4 runs (107 to 108 atoms): 311 to 409 s each on 8 vCPUs (AMD EPYC).", "RPBE single point, with a search for lower electronic states, in the DFT code, 4 runs (107 to 108 atoms): 330 to 417 s each on 8 vCPUs (AMD EPYC).", "r²SCAN single point, with a search for lower electronic states, in the DFT code, 5 runs (107 to 108 atoms): 323 to 605 s each on 16 vCPUs (AMD EPYC)."]}